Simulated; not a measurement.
{"formula": "PbVOF5", "space_group": "Pbcm", "property": "orbital make-up of the electronic states", "method": {"name": "r²SCAN, with Löwdin's projections of the states", "program": "our DFT code", "known_error": "In our tests on 61 crystals, our DFT code and VASP agreed within 0.05 eV on a centre and 1 point on a share nine times in ten, but another choice of orbitals often changes a share by 10 to 60% of itself, and typically moves a centre by 0.1 eV, or by 0.3 for an early metal's d and 0.7 for a metal's p."}, "notes": ["Our DFT code projects the states on free atoms' orbitals, made orthogonal by Löwdin's method, and our own script averages over energy, so counts and shares are approximate.", "A shell's centre is the mean energy of the middle 80% of its filled states, over all its element's atoms, and its marks are the means around their 10% and 90% points. Its count includes its share of the bonds, so a formally empty shell has one too.", "What a shell has below the lowest energy that is counted, as in the 2s bands of N, O and F, is left out, so its count can be short.", "Energies are from the valence-band top, and states are counted down to −12 eV, or −17 for Pb 6s. A shell may have gaps between its marks, so its centre is a mean and needn't be a level. Weight in a distant band can pull a mark far out, and the centre too.", "The shares of the highest filled and the lowest empty state are means over any states that are degenerate with them. Those within 0.3 eV can differ, since a flatter band nearby can outweigh that state.", "The rest of the states lies in shells that aren't named, such as most elements' outer s, or in no orbital, as between the atoms. Most metals' empty p shells aren't projected on, so their neighbours' counts and shares take in part of that weight.", "These states are calculated without spin–orbit coupling, which would split Pb 6p.", "The remaining notes are on the crystal's structure and ground state.", "In our tests on thirteen oxides of pentavalent V, the gap in r²SCAN was from 13% narrower than the measured one to 30% wider, and more often wider."], "values": {"filled_shells": {"Pb 6s": {"electrons_per_atom": 1.9, "centre_eV": -4.34, "lower_mark_eV": -6.7, "upper_mark_eV": -0.4}, "Pb 6p": {"electrons_per_atom": 0.6, "centre_eV": -3.64, "lower_mark_eV": -5.0, "upper_mark_eV": -1.6}, "V 3d": {"electrons_per_atom": 2.7, "centre_eV": -3.88, "lower_mark_eV": -5.1, "upper_mark_eV": -1.7}, "O 2p": {"electrons_per_atom": 4.4, "centre_eV": -2.22, "lower_mark_eV": -4.0, "upper_mark_eV": -1.3}, "F 2p": {"electrons_per_atom": 5.5, "centre_eV": -3.03, "lower_mark_eV": -4.9, "upper_mark_eV": -1.3}}, "shares_within_0.3_eV_of_the_valence_band_top_percent": {"F 2p": 63, "Pb 6s": 31, "O 2p": 2, "V 3d": 2, "the rest": 2}, "shares_within_0.3_eV_of_the_conduction_band_bottom_percent": {"V 3d": 80, "F 2p": 17, "Pb 6p": 1, "the rest": 2}, "shares_of_the_highest_filled_state_percent": {"F 2p": 69, "Pb 6s": 29, "V 3d": 1, "the rest": 1}, "shares_of_the_lowest_empty_state_percent": {"V 3d": 80, "F 2p": 15, "Pb 6p": 3, "the rest": 2}}, "structure": {"cell": {"a": 4.858, "b": 9.795, "c": 9.361}, "sites": [["Pb", "4c", 0.029, 0.25, 0], ["V", "4d", 0.4043, 0.5485, 0.25], ["O", "4d", 0.3486, 0.9459, 0.25], ["F", "4d", 0.0581, 0.6857, 0.25], ["F", "8e", 0.1915, 0.0314, 0.6106], ["F", "8e", 0.479, 0.1695, 0.1128]], "relaxed_in": "r²SCAN", "starting_structure": "a calculated one from the Materials Project"}, "ground_state": {"method": "r²SCAN", "program": "our DFT code", "energy_above_hull_meV_per_atom": 0, "magnetic_order": "none"}, "run_times": {"this_property": ["Our DFT code, r²SCAN single point with density of states (32 atoms, 45 k-points, 432-point k-mesh for the density of states): 62 s on 16 vCPUs (AMD EPYC)."]}}